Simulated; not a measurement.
{"formula": "LuNi", "space_group": "Pnma", "property": "relaxed structure and ground state", "method": {"name": "AM05", "program": "VASP 6.6.1", "in_general": "The crystal is relaxed with density functional theory in VASP, a plane-wave PAW code, using AM05, a GGA functional, with spin. DFT starts from a learned potential's guess (PET-MAD or PET-OMat) where that lies near the starting structure, and from the starting structure too where the guess goes far. A few collinear magnetic orders are tried wherever a moment survives, and the relaxation keeps the starting symmetry unless such an order lowers it. All this is at 0 K, for perfectly ordered crystals, without zero-point energy, spin–orbit coupling, a Hubbard U or long-range dispersion forces. VASP gives the energies, forces and stresses, and our own optimiser moves the atoms and the cell, with the stress corrected for the finite cutoff."}, "structure": {"cell": {"a": 6.817, "b": 4.015, "c": 5.264}, "sites": [["Lu", "4c", 0.1794, 0.25, 0.1318], ["Ni", "4c", 0.0365, 0.25, 0.6267]], "relaxed_in": "AM05", "starting_structure": "a calculated one from the Materials Project", "before_relaxation": {"space_group": "Pnma", "cell": {"a": 6.887, "b": 4.015, "c": 5.297}, "sites": [["Lu", "4c", 0.1798, 0.25, 0.1321], ["Ni", "4c", 0.0355, 0.25, 0.626]]}}, "values": {"volume_Å3_per_atom": 18.01, "density_g_per_cm3": 10.77, "formation_energy_eV_per_atom": -0.45, "band_gap_eV": 0.0, "magnetic_order": "none"}, "notes_on_the_results": {"notes": ["Relaxed LuNi: space group Pnma, 8 atoms in the primitive cell, 18.01 Å³ per atom, 10.77 g/cm³", "Neighbours: Lu has 7 Ni at 2.78 to 2.83 Å and 8 Lu (4 at 3.45, 2 at 3.46 and 2 at 3.63 Å). Ni has 2 Ni at 2.46 Å (109° apart) and 7 Lu at 2.78 to 2.83 Å.", "Formation energy: −0.450 eV per atom, from hcp Lu (space group P6_3/mmc) and ferromagnetic fcc Ni (space group Fm-3m).", "Magnetism: no moments. No lower state came from starting with parallel spins.", "Band gap (AM05): none, so it is a metal. The density of states at the Fermi level, averaged over about 0.1 eV, is 0.64 per eV per atom."]}, "run_times": {"this_calculation": ["VASP, AM05 single point, 4 runs (8 atoms): from 44 s (36 k-points, spin-polarised, light settings) to 3.1 min (160 k-points, spin-polarised, light settings) on 16 vCPUs, summing to 7.1 min.", "The learned potential PET-OMat, finite-difference Hessian to precondition DFT's relaxation, 2 runs (8 atoms): 7 to 8 s each on 4 vCPUs (Intel Xeon).", "VASP, AM05 relaxation, 2 runs (8 atoms): 4.2 min (120 k-points, 5 steps) and 26 min (300 k-points, 6 steps) on 16 vCPUs (AMD EPYC).", "VASP, AM05 single point with band energies (8 atoms, 300 k-points, bands at 170 k-points): 6.3 min on 16 vCPUs (Intel Xeon).", "Together these used 12 vCPU-hours."]}}